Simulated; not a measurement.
{"formula": "ZrFeNiAl", "space_group": "F-43m", "property": "magnetic ground state among collinear orders", "method": {"name": "r²SCAN", "program": "dft", "known_error": "On metals of V to Ni other than oxides and halides in our tests, it told rightly whether a magnet has a net moment or is an antiferromagnet in 82 of 96, made strong magnets' net moments 14% too large on average, and gave moments to 13 of 22 that have no magnetic order. Its competing phases and elements may have used any of our builds. Put on one zero, their energies agreed within 0.13 meV per atom in nine of ten, but about one magnetic run in fifty ended in another state."}, "notes": ["The moments are spins alone, and a site's is that within a sphere whose radius is about 0.4 of its atom's shortest bond.", "r²SCAN puts the magnetic metals Cr, Fe and Co too low in energy beside many of their compounds, so one that has been made can seem unstable, most of all where that element is among its competing phases.", "Plain r²SCAN's moments in the antiferromagnetic metals that we tested were about right where the measured ones are large, but 1 to 2 μB too high where those are about 2 μB or less. Plain r²SCAN also gives moments, small or large, to many metals that have no magnetic order."], "caution": "Some of these results are doubtful; see the notes after them.", "values": {"magnetic_order": "antiferromagnetic", "kind_of_order_is_decided_in_this_method": true, "net_moment_μB_per_formula_unit": 0.0, "site_moments_μB": {"Fe": [1.74, -1.74], "Ni": [0.24, -0.24]}, "list_of_orders": [{"order": "the ground state's order (spins opposed in 2/3 of the Fe–Fe pairs at 4.30 Å and none at 6.08 Å)", "energy_meV_per_magnetic_atom": -67}, {"order": "spins opposed in 2/3 of the Fe–Fe pairs at 4.30 Å and 1/3 at 6.08 Å", "energy_meV_per_magnetic_atom": -24}, {"order": "parallel spins (1.1 μB on Fe)", "energy_meV_per_magnetic_atom": 0}, {"order": "spins opposed in half of the Fe–Fe pairs at 4.30 Å and all at 6.08 Å", "energy_meV_per_magnetic_atom": 50}]}, "structure": {"cell": {"a": 6.105}, "sites": [["Zr", "4a", 0, 0, 0], ["Fe", "4c", 0.25, 0.25, 0.25], ["Ni", "4d", 0.75, 0.75, 0.75], ["Al", "4b", 0.5, 0.5, 0.5]], "relaxed_in": "r²SCAN", "starting_structure": "a calculated one from the Open Quantum Materials Database"}, "ground_state": {"method": "r²SCAN", "program": "dft", "energy_above_hull_meV_per_atom": 116}, "notes_on_the_results": {"notes": ["By their coarse meshes of k-points, the list's energies can be several meV off.", "Spins are opposed in 2/3 of the Fe–Fe pairs at 4.32 Å and in none at 6.11 Å. The spins form alternating (100) layers, 3.1 Å apart.", "This is the lowest state found from nine collinear starts. The list's distances and energies, per Fe, are from rougher runs with fewer k-points, on the structure relaxed from parallel spins. With the two compared states relaxed and with the full k-points, this state lies 71 meV per Fe below parallel spins. The list leaves out the state without moments, which lies at +219."]}}